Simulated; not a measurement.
{"formula": "Ca2Ni2Al", "space_group": "C2/c", "property": "plasma frequency and Fermi velocity", "method": {"name": "r²SCAN", "program": "The DFT code and BoltzTraP2 26.3.1", "known_error": "In our tests on 28 metals, its plasma frequencies missed the measured ones by 13% in the median and were mostly too high, most of all in the magnets Fe and FeSn, at 1.7 and 2.6 times the measured."}, "notes": ["BoltzTraP2 interpolated the bands from 14573 irreducible k-points. The sums over the Fermi surface are at 300 K, without spin–orbit coupling. The plasma frequency is Drude's, unscreened. All electrons are taken to have one mean free path λ, which isn't calculated. Correlations that make electrons heavier are left out."], "structure": {"cell": {"a": 9.394, "b": 5.651, "c": 7.492, "beta": 101.74}, "sites": [["Ca", "8f", 0.1493, 0.1301, 0.1477], ["Ni", "8f", 0.1316, 0.3642, 0.5033], ["Al", "4e", 0, 0.6064, 0.25]], "relaxed_in": "r²SCAN", "starting_structure": "a calculated one from the Alexandria database"}, "values": {"plasma_frequency_eV": 2.65, "rms_fermi_velocity_1e5_m_per_s": 3.32, "resistivity_times_mean_free_path_1e-16_ohm_m2": 27.5, "lowest_plasma_frequency_eV": 1.89, "highest_plasma_frequency_eV": 3.6, "resistivity_times_mean_free_path_along_best_axis_1e-16_ohm_m2": 17.1, "resistivity_times_mean_free_path_along_worst_axis_1e-16_ohm_m2": 44.4}, "ground_state": {"method": "r²SCAN", "program": "dft", "energy_above_hull_meV_per_atom": 35, "magnetic_order": "none"}, "notes_on_the_results": {"notes": ["The plasma frequency is 3.60 eV at 12° from c, 2.12 at 12° from the normal to the bc plane and 1.89 along b, with a root mean square of 2.65. On their own k-mesh, these sums have 0.47 states per eV and atom at the Fermi level.", "The resistivity times λ is 17.1 × 10⁻¹⁶ Ω m² at 19° from c, 35.8 at 19° from the normal to the bc plane and 44.4 along b, with a harmonic mean of 27.5."]}, "run_times": {"this_property": ["r²SCAN single point with band energies, 26 runs (10 atoms, 245 k-points): from 10 s (bands at 289 k-points) to 68 s (bands at 1,325 k-points) on 16 vCPUs, summing to 13 min.", "BoltzTraP2, band interpolation and Boltzmann transport, 4 runs (10 atoms, 6 bands): from 3 s (115 irreducible k-points) to 20 s (2,108 irreducible k-points) on 4 vCPUs (AMD EPYC), summing to 32 s.", "BoltzTraP2, band interpolation and Boltzmann transport, 2 runs (10 atoms, 6 bands): 1.7 min (6,458 irreducible k-points) and 11 min (14,573 irreducible k-points) on 32 vCPUs (Intel Xeon).", "Together these used 10 vCPU-hours."]}}